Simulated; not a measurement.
{"formula": "C5H7N3S", "space_group": "P2_1/c", "property": "refractive index and optical absorption", "method": {"name": "r²SCAN+rVV10 by independent particles, moved to HSE06's gap, without excitons, local fields, phonons or spin–orbit coupling", "program": "dft", "known_error": "In our tests on three crystals of molecules or rare-gas atoms the refractive index was 6 to 9% too high, partly because their relaxed cells are denser than the measured ones."}, "notes": ["Local fields, which are strong in a molecule or a molecular ion, would lower the index most along its bonds, and can halve the birefringence.", "The onsets rest on HSE06's gap, which is too narrow in such crystals, and leave out excitons, which lower a real edge and so take back much of that error, or reverse it. In our two tests, that gap lay 0.3 and 0.4 eV above the measured edge of absorption.", "Coordinates of k are in the reciprocal axes of the conventional cell.", "The remaining notes are on the crystal's structure and ground state.", "In a crystal of molecules, the gap in r²SCAN+rVV10 was typically 35 to 45% narrower than by G₀W₀ in our tests."], "values": {"refractive_index_at_long_wavelengths": 1.79, "electronic_permittivity": 3.19, "refractive_index_at_589_nm": 1.83, "refractive_index_at_589_nm_by_polarisation": {"at 9° from a": 1.59, "nearly perpendicular to the ab plane": 1.86, "along b": 2.0}, "birefringence_at_long_wavelengths": 0.37, "birefringence_at_589_nm": 0.41, "abbe_number": 28, "onset_of_direct_absorption_at_1_per_μm_eV": 4.95, "onset_above_band_gap_eV": 0.01, "onset_of_direct_absorption_at_10_per_μm_eV": 5.03, "direct_absorption_at_589_nm_per_μm": 0, "efficiency_of_an_ideal_solar_cell_0.5_μm_thick_by_direct_absorption_percent": 0.0}, "structure": {"cell": {"a": 6.804, "b": 12.567, "c": 9.223, "beta": 128.21}, "sites": [["C", "4e", 0.0747, 0.2296, 0.2815], ["C", "4e", 0.25, 0.132, 0.9862], ["C", "4e", 0.3347, 0.5193, 0.1808], ["C", "4e", 0.3437, 0.6347, 0.138], ["C", "4e", 0.4069, 0.529, 0.6864], ["H", "4e", 0.1025, 0.5149, 0.4047], ["H", "4e", 0.1572, 0.6699, 0.0506], ["H", "4e", 0.2331, 0.0263, 0.5522], ["H", "4e", 0.2318, 0.5127, 0.2355], ["H", "4e", 0.318, 0.5362, 0.7525], ["H", "4e", 0.4206, 0.6089, 0.6469], ["H", "4e", 0.4291, 0.6443, 0.0704], ["N", "4e", 0.0553, 0.141, 0.2342], ["N", "4e", 0.0762, 0.1704, 0.8171], ["N", "4e", 0.2417, 0.0298, 0.0149], ["S", "4e", 0.4827, 0.2166, 0.155]], "relaxed_in": "r²SCAN+rVV10", "starting_structure": "a measured one from the Crystallography Open Database"}, "ground_state": {"method": "r²SCAN+rVV10", "program": "dft", "energy_above_hull_meV_per_atom": 197, "magnetic_order": "none"}, "notes_on_the_results": {"notes": ["Every transition is moved up by 0.89 eV, which makes the least direct gap 4.95 eV, as in HSE06. That is also its band gap, to within 0.02 eV.", "The transition across r²SCAN+rVV10's least direct gap, at a point near k = (0.04, 0, −0.22), is weak: its Kane energy 2|p|²/m is 0.43 eV, as a mean over polarisations. The first transition at that point whose mean Kane energy is 1 eV or more lies 0.32 eV higher. But absorption is strong just above that gap, so the transition across the least direct gap doesn't describe the edge.", "The polarisations' onsets lie close together: their spread, from where one reaches 1 per μm to where all do, is 0.06 eV.", "Up to 12 eV, the mean ε₂, smoothed by 0.1 eV, has peaks of 6.1 at 5.3 eV, 1.2 at 7.2 eV, 4.8 at 8.6 eV and 2.7 at 10.8 eV."]}, "run_times": {"this_property": ["HSE06 single point with band energies (64 atoms, 8 k-points, bands at 7 k-points): 34 s on 16 vCPUs (Intel Xeon).", "r²SCAN+rVV10 single point with independent-particle optics (64 atoms, 36 k-points, 18-point k-mesh for the optics, 248 bands, k·p interpolation between the k-points): 28 s on 16 vCPUs (AMD EPYC).", "r²SCAN+rVV10 single point with independent-particle optics (64 atoms, 36 k-points, 1 k-point for the optics, 96 empty bands): 49 s on 16 vCPUs (Intel Xeon).", "Together these used 30 vCPU-minutes."]}}